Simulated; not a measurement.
{"formula": "Co2Pt", "space_group": "I4/mmm", "property": "band gap", "method": {"name": "HSE06, without phonons or spin–orbit coupling", "program": "dft", "known_error": "In our tests HSE06 closed several narrow gaps, of up to 0.3 eV, and an optical one of 0.75 eV. A zero can also be false where the real crystal has a lower symmetry."}, "notes": ["The remaining notes are on the crystal's structure and ground state.", "r²SCAN puts the magnetic metals Cr, Fe and Co too low in energy beside many of their compounds, so one that has been made can seem unstable, most of all where that element is among its competing phases.", "r²SCAN can give a metal moments that are too large, or that the real one lacks, and can choose the wrong order."], "values": {"band_gap_eV": 0.0}, "structure": {"cell": {"a": 2.654, "c": 10.601}, "sites": [["Co", "4e", 0, 0, 0.3232], ["Pt", "2a", 0, 0, 0]], "relaxed_in": "r²SCAN", "starting_structure": "a calculated one from the Alexandria database"}, "ground_state": {"method": "r²SCAN", "program": "dft", "energy_above_hull_meV_per_atom": 69, "band_gap_eV": 0.0, "band_gap_with_spin_orbit_eV": 0.0, "magnetic_order": "ferromagnetic"}, "notes_on_the_results": {"notes": ["Neither spin has a gap at the Fermi level in HSE06.", "The remaining notes are on the crystal's structure and ground state.", "Another structure of this formula, one from Alexandria in space group Pnma, lies 29 meV per atom below the crystal."]}, "run_times": {"this_property": ["HSE06 single point with band energies (3 atoms, 512 k-points, bands at 5 k-points, spin-polarised): 16 s on 16 vCPUs (AMD EPYC).", "HSE06 single point (3 atoms, 512 k-points, spin-polarised): 4.1 h on 16 vCPUs (AMD EPYC).", "Together these used 66 vCPU-hours."]}}